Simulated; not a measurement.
{"formula": "Ta3V(PO4)6", "space_group": "P1", "property": "relaxed structure and formation energy", "method": {"name": "r²SCAN+U (U = 1 eV on V)", "program": "dft", "known_error": "On oxides and halides with a U in our tests, it missed measured formation enthalpies by 0.03 eV per atom and volumes by 1% on average. Its competing phases and elements may have used one too. Put on one zero, their energies agreed within 0.13 meV per atom in nine of ten, but about one magnetic run in fifty ended in another state."}, "notes": ["A learned potential took the relaxation's first steps, and DFT finished it. No distortion of lower symmetry was looked for, except any that an order of spins or orbitals brings, so the crystal may be unstable against one.", "The values with spin–orbit coupling rest on a further run, with no atom moved and the spins started along c. All the others leave it out.", "The hull is built from a list of measured and predicted phases of these elements, in the same method. Most of those were relaxed by a learned potential and then loosely by DFT, which in a few left the potential's cell as it was.", "The energies of the metals with a U, and of O₂, F₂ and Cl₂, each have a shift that is fitted to measured formation enthalpies.", "A label such as Ta1 counts that element's sites, in the structure's order.", "The formation energy is relative to bcc Ta, V's fitted energy, black P (measured enthalpies usually start from red P or else from white P, which lies higher) and O₂'s fitted energy.", "Our list of phases has no other structure of this formula, so none was compared.", "In our tests on oxides, the gap in r²SCAN with a U missed measured ones by 0.5 eV on average, and was about as often too wide as too narrow.", "r²SCAN+U can choose the wrong magnetic order, or give one to a crystal that really has none.", "With a U, an order of the d orbitals can distort a crystal far more than it really does."], "caution": "Some of these results are doubtful; see the notes after them.", "structure": {"cell": {"a": 8.638, "b": 8.641, "c": 8.936, "alpha": 61.14, "beta": 61.14, "gamma": 60.02}, "sites": [["Ta", "1a", 0, 0, 0], ["Ta", "1a", 0.2139, 0.2167, 0.3543], ["Ta", "1a", 0.7155, 0.7182, 0.8493], ["V", "1a", 0.5013, 0.5, 0.4969], ["P", "1a", 0.1117, 0.3924, 0.6738], ["P", "1a", 0.3251, 0.8847, 0.1815], ["P", "1a", 0.3905, 0.8224, 0.6748], ["P", "1a", 0.6085, 0.3269, 0.1808], ["P", "1a", 0.8204, 0.1133, 0.6739], ["P", "1a", 0.8835, 0.6086, 0.1829], ["O", "1a", 0.0001, 0.1242, 0.51], ["O", "1a", 0.0579, 0.4272, 0.2065], ["O", "1a", 0.0667, 0.2273, 0.8425], ["O", "1a", 0.1171, 0.3671, 0.5117], ["O", "1a", 0.1422, 0.9412, 0.1472], ["O", "1a", 0.2292, 0.8598, 0.8469], ["O", "1a", 0.2896, 0.4022, 0.6505], ["O", "1a", 0.3091, 0.0555, 0.2109], ["O", "1a", 0.3445, 0.7108, 0.3404], ["O", "1a", 0.36, 0.0065, 0.5155], ["O", "1a", 0.3991, 0.6609, 0.6483], ["O", "1a", 0.4249, 0.3091, 0.2116], ["O", "1a", 0.4903, 0.8617, 0.0071], ["O", "1a", 0.5723, 0.7864, 0.6998], ["O", "1a", 0.6077, 0.3447, 0.3392], ["O", "1a", 0.6375, 0.4941, 0.0081], ["O", "1a", 0.6531, 0.2888, 0.6557], ["O", "1a", 0.7141, 0.5992, 0.3466], ["O", "1a", 0.7698, 0.1455, 0.144], ["O", "1a", 0.7862, 0.9409, 0.7003], ["O", "1a", 0.8548, 0.6413, 0.0113], ["O", "1a", 0.8649, 0.0646, 0.8421], ["O", "1a", 0.9374, 0.7718, 0.1469], ["O", "1a", 0.9403, 0.5721, 0.703]], "relaxed_in": "r²SCAN+U (U = 1 eV on V)", "before_relaxation": {"source": "a guess, made by putting other elements into another crystal's structure, and relaxing or resizing it with learned potentials", "space_group": "R3", "cell": {"a": 8.681, "c": 22.181}, "sites": [["Ta", "3a", 0, 0, 0], ["Ta", "3a", 0, 0, 0.2148], ["Ta", "3a", 0, 0, 0.4992], ["V", "3a", 0, 0, 0.714], ["P", "9b", 0.0502, 0.6703, 0.7732], ["P", "9b", 0.0549, 0.3871, 0.2757], ["O", "9b", 0.0232, 0.1988, 0.263], ["O", "9b", 0.0324, 0.1987, 0.5522], ["O", "9b", 0.0353, 0.8313, 0.7642], ["O", "9b", 0.0418, 0.8411, 0.0528], ["O", "9b", 0.1639, 0.6973, 0.1174], ["O", "9b", 0.1653, 0.4636, 0.6179], ["O", "9b", 0.1645, 0.6924, 0.8291], ["O", "9b", 0.1703, 0.461, 0.3297]]}}, "values": {"formation_energy_eV_per_atom": -2.773, "energy_above_hull_meV_per_atom": 0, "band_gap_eV": 1.78, "gap_is_direct": false, "least_direct_gap_eV": 1.79, "density_g_per_cm3": 4.03, "volume_Å3_per_atom": 14.11, "magnetic_order": "ferromagnetic", "kind_of_order_is_decided_in_this_method": false, "net_moment_μB_per_formula_unit": 2.0, "formation_energy_with_spin_orbit_eV_per_atom": -2.771, "band_gap_with_spin_orbit_eV": 1.78, "dimensions_of_bonding": 3, "is_polar": true, "nearest_neighbours_Å": {"P–O": 1.49, "Ta–O": 1.94, "V–O": 1.99}, "neighbours": {"Ta1, Ta2 and Ta3": "6 O at 1.94 to 1.99 Å [TaO₆ octahedron]", "V": "6 O (4 at 1.99 and 2 at 2.00 Å) [VO₆ octahedron]", "P1, P2, P3, P4, P5 and P6": "4 O at 1.49 to 1.55 Å", "O1, O2, O3, O4, O5, O6, O8, O10, O12, O13, O14, O16, O19, O20, O21, O22, O23 and O24": "1 P at 1.54 to 1.55 Å and 1 Ta at 1.94 to 1.99 Å (P–O–Ta 151 to 162°)", "O7, O9, O11, O15, O17 and O18": "1 P at 1.49 Å and 1 V at 1.99 to 2.00 Å (P–O–V 147 to 151°)"}, "lowest_mixture_of_other_formulas": [{"formula": "TaO(PO4)", "space_group": "Pnma", "share_of_atoms": 0.618, "formation_energy_eV_per_atom": -2.917, "structure_is_from": "the Materials Project"}, {"formula": "VP3O9", "space_group": "Cc", "share_of_atoms": 0.382, "formation_energy_eV_per_atom": -2.471, "structure_is_from": "the Materials Project"}], "energy_above_that_mixture_meV_per_atom": -26}, "notes_on_the_results": {"notes": ["The crystal's structure is within 0.1 Å of space group R3.", "The crystal's relaxation began in space group R3 with 34 atoms in the primitive cell, and didn't keep that symmetry.", "The relaxed crystal is itself among the listed phases, one built by analogy with a form of Nb₃VP₆O₂₄.", "The magnetic order is undecided, since the lowest states are too close to rank with confidence. The spins lie 8.6 Å or more apart and hardly couple, so they would be paramagnetic at all but the lowest temperatures.", "Occupations of the d shells' natural orbitals, out of 1 for each spin, with U = 1 eV on V: V, majority 0.98 × 2, 0.21 × 2, 0.12 and minority 0.19 × 2, 0.09, 0.07 × 2.", "The electrons with a U may settle in several states, and this is the lowest that a search found in this cell. The orbitals with a U have less symmetry than the starting structure, and the atoms were free to follow.", "The band gap is indirect, from the zone-boundary point k = (0, 0.5, 0) to a point near k = (0.03, 0.26, 0.03). At their nearest, the two edges' k-points lie 0.23 Å⁻¹ apart. Both edges of the gap belong to the majority spin. The least direct gap within one spin lies at a point near k = (0, 0.3, 0). Here k is in the reciprocal axes of the conventional cell."]}, "run_times": {"relaxation_and_ground_state": ["The learned potential PET-OMat, first guess at the structure, which DFT may not use (34 atoms): 15 s on 4 vCPUs (AMD EPYC).", "r²SCAN+U single point (34 atoms, 25 k-points, spin-polarised): 19 s on 16 vCPUs (AMD EPYC).", "r²SCAN+U search for the lowest filling of the orbitals, 3 runs (34 atoms, spin-polarised, light settings): from 39 s to 9.0 min (both of those: 8 k-points) on 4 vCPUs (AMD EPYC), summing to 17 min.", "r²SCAN+U single point, 22 runs: from 19 s (34 atoms, 3×3×3 k-mesh, light settings) to 66 s (68 atoms, 12 k-points, spin-polarised, light settings) on 16 vCPUs (AMD EPYC), summing to 14 min.", "r²SCAN+U relaxation, 6 runs (spin-polarised): from 56 s (34 atoms, 25 k-points, 6 steps) to 6.2 min (68 atoms, 60 k-points, 2 steps) on 16 vCPUs (AMD EPYC), summing to 16 min.", "r²SCAN+U single point with band energies, 3 runs (34 atoms, spin-polarised): from 45 s (3×3×3 k-mesh, bands at 17 k-points) to 9.1 min (120 k-points, bands at 121 k-points) on 16 vCPUs, summing to 13 min.", "r²SCAN+U+SOC single point with band energies (34 atoms, 3×3×3 k-mesh, bands at 17 k-points): 9.9 min on 16 vCPUs (AMD EPYC).", "Together these used 15 vCPU-hours."]}}